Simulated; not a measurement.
{"formula": "ScTiGe4", "space_group": "Amm2", "property": "optical response and colour of a metal", "method": {"name": "r²SCAN", "program": "dft", "known_error": "In our tests on 21 metals, its reflectance near 633 nm missed the measured one by 4 percentage points in the median, but by 19 to 28 in copper, TiN and AuAl₂, and in an earlier test by 38 in VN."}, "notes": ["The spectrum is that of independent particles, without local fields or spin–orbit coupling. The free electrons' damping isn't calculated, but taken as 0.1 eV. The transitions between bands are smeared by 0.1 eV, and their lifetimes, which would smooth peaks and dips, are left out.", "A reflectance is a flat surface's at normal incidence, and the colour is that of its mirror reflection in daylight. They and ε are means over polarisations. The film is free-standing and has that mean ε, and the sunlight is AM1.5G. The sphere is far smaller than the wavelength, and a value for a range is a mean over photon energy.", "The lowest plasmon is taken as the first energy at which ε₁ rises through zero with an ε₂ under 2, or under 5 if that zero is sharp. The strongest peak of energy loss can lie far higher. Over 8 eV ε₁ often grazes zero, so the plasmon can be many eV wide, and another zero could have counted. Its energy hasn't been tested against measurement."], "structure": {"cell": {"a": 3.724, "b": 3.745, "c": 14.79}, "sites": [["Sc", "2a", 0, 0, 0], ["Ti", "2b", 0.5, 0, 0.2095], ["Ge", "2a", 0, 0, 0.35], ["Ge", "2a", 0, 0, 0.6684], ["Ge", "2b", 0.5, 0, 0.5528], ["Ge", "2b", 0.5, 0, 0.8495]], "relaxed_in": "r²SCAN", "starting_structure": "a calculated one, made by putting other elements into a structure from the Materials Project or the Crystallography Open Database and relaxing it with the learned potential PET-OMat"}, "values": {"unscreened_plasma_energy_of_free_electrons_eV": 3.9, "least_unscreened_plasma_energy_over_polarisations_eV": 2.52, "polarisation_of_plasmon_and_onset": "along b", "lowest_plasmon_eV": 17.59, "interband_onset_eV": null, "reflectance_percent": {"450 nm": 55, "550 nm": 56, "633 nm": 55, "650 nm": 56}, "permittivity_at_633_nm": {"ε1": 4.5, "ε2": 25}, "interband_ε2": {"0.5 eV": 63, "0.75 eV": 36, "1 eV": 45, "1.25 eV": 35, "1.5 eV": 30, "2 eV": 24, "3 eV": 20, "5 eV": 13}, "colour_CIELAB": {"L*": 79, "a*": -1, "b*": 0, "C*": 1}, "sunlight_absorbed_by_an_opaque_piece_percent": 41, "daylight_through_a_10_nm_film_percent": 17, "width_of_hyperbolic_range_eV": 0.0, "absorption_of_a_small_sphere_in_water_um2_per_um3": {"400 to 700 nm": 11, "700 to 1350 nm": 4.0}, "mean_interband_ε2_from_800_to_2500_nm": 39}, "ground_state": {"method": "r²SCAN", "program": "dft", "energy_above_hull_meV_per_atom": 36, "magnetic_order": "none"}, "notes_on_the_results": {"notes": ["The free electrons' plasma energy is 3.90 eV (4.0 along a, 4.8 along b and 2.5 along c). The plasmon is given for light polarised along b, where the crystal conducts best. That polarisation's ε₁ first rises through zero at 1.34 eV, but with an ε₂ of 31 that is too damped to count as a plasmon. The lowest zero that is sharp, or has little loss, is the plasmon at 17.59 eV.", "For light polarised along b, the ε₂ of the transitions between bands is already over 1 at 0.3 eV, the lowest energy that is looked at, so no onset is given. A clear window, in which it stays under 1 just above the plasmon, is looked for only where the plasmon lies under 5 eV.", "At 633 nm, by axis, ε is 1.3 + 21i along a, −0.30 + 25i along b and 13 + 28i along c. Depending on the polarisation, it reflects 54% along a, 57% along b and 55% along c, a contrast of 4 points by the unrounded values.", "The absorption of a small sphere of it in water has no strong, clear peak between 0.5 and 5 eV, but rises to 40 μm² per μm³ by 5 eV. The sphere's plasmon needs ε₁ near −3.5 and a small ε₂.", "From 0.64 eV to 2.01 eV, ε₁ is negative for one polarisation and positive for another, and that is the widest of several such stretches. But to count as hyperbolic it has to be larger in size than ε₂ in both, and no such range is 0.05 eV wide. Within that stretch it comes nearest at 0.72 eV, where ε is 10 + 48i along a, −22 + 47i along b and 11 + 23i along c."]}, "run_times": {"this_property": ["r²SCAN single point with independent-particle optics (6 atoms, 540 k-points, 82 bands, k·p interpolation between the k-points): 89 s on 4 vCPUs (AMD EPYC)."]}}